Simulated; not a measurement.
{"formula": "Ca3CuAg", "space_group": "P2_1/m", "property": "orbital make-up of the electronic states", "method": {"name": "r²SCAN, with Löwdin's projections of the states", "program": "our DFT code", "known_error": "In our tests on 61 crystals, our DFT code and VASP agreed within 0.05 eV on a centre and 1 point on a share nine times in ten, but another choice of orbitals often changes a share by 10 to 60% of itself, and typically moves a centre by 0.1 eV, or by 0.3 for an early metal's d and 0.7 for a metal's p."}, "notes": ["Our DFT code projects the states on free atoms' orbitals, made orthogonal by Löwdin's method, and our own script averages over energy, so counts and shares are approximate.", "A shell's centre is the mean energy of the middle 80% of its filled states, over all its element's atoms, and its marks are the means around their 10% and 90% points. Its count includes its share of the bonds, so a formally empty shell has one too.", "Energies are from the Fermi level, and states are counted down to −12 eV. A shell may have gaps between its marks, so its centre is a mean and needn't be a level. Weight in a distant band can pull a mark far out, and the centre too.", "Densities of states are of both spins, and are converged to about 5%, except beside narrow peaks and in dips. Those at the Fermi level are averaged over about 0.1 eV, so beside a steep edge they take in its tail.", "The empty d shell of Ca is projected on for the shares, and not for the counts.", "The d shell of Ca is wide enough to take in part of the neighbours' states, so its weight at the Fermi level can be too high."], "caution": "Some of these results are doubtful; see the notes after them.", "values": {"filled_shells": {"Cu 3d": {"electrons_per_atom": 9.9, "centre_eV": -3.04, "lower_mark_eV": -3.6, "upper_mark_eV": -2.4}, "Ag 4d": {"electrons_per_atom": 9.9, "centre_eV": -5.08, "lower_mark_eV": -5.2, "upper_mark_eV": -5.0}}, "states_at_the_fermi_level_per_eV_per_atom": 0.62, "mean_states_per_eV_per_atom_in_ranges_from_the_fermi_level": {"−1.5 to 0 eV": 0.47, "−0.3 to 0 eV": 0.53, "0 to 0.3 eV": 0.67, "0 to 1.5 eV": 0.91}, "shares_at_the_fermi_level_percent": {"Ca 3d": 52, "Cu 3d": 2, "Ag 4d": 1, "the rest": 45}, "states_at_the_fermi_level_per_eV_per_atom_of_its_element": {"Ca 3d": 0.54, "Cu 3d": 0.058, "Ag 4d": 0.025}}, "structure": {"cell": {"a": 8.096, "b": 4.24, "c": 8.604, "beta": 109.14}, "sites": [["Ca", "2e", 0.0808, 0.25, 0.2332], ["Ca", "2e", 0.3092, 0.25, 0.9256], ["Ca", "2e", 0.6503, 0.25, 0.412], ["Cu", "2e", 0.0494, 0.25, 0.5693], ["Ag", "2e", 0.6415, 0.25, 0.7989]], "relaxed_in": "r²SCAN", "starting_structure": "a calculated one from the Alexandria database"}, "ground_state": {"method": "r²SCAN", "program": "our DFT code", "energy_above_hull_meV_per_atom": 13, "magnetic_order": "none"}, "notes_on_the_results": {"notes": ["Within 1.5 eV of the Fermi level the density of states, per eV and atom and averaged over about 0.1 eV, is highest (1.16) at +1.00 eV. Within 1.5 eV of the Fermi level it is lowest (0.37) at −0.85 eV.", "The rest of the states lies in shells that aren't named, such as most elements' outer s, or in no orbital, as between the atoms. At the Fermi level it is so large that the named shells are a poor description. Most metals' empty p shells aren't projected on, so their neighbours' counts and shares take in part of that weight."]}, "run_times": {"this_property": ["Our DFT code, r²SCAN single point with density of states, 2 runs (10 atoms, 225 k-points, 1,152-point k-mesh for the density of states): 50 to 61 s each on 16 vCPUs (AMD EPYC).", "Of these, the runs added for the analysis of the shells (methods run: r²SCAN) used 13 vCPU-minutes.", "Of these, the runs added for the analysis of the Fermi level (methods run: r²SCAN) used 16 vCPU-minutes.", "A calculation may also rest on runs that weren't added for it."]}}